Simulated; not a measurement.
{"material": "amorphous Ti₅₉Si₃₀Nb₁₁ oxide", "family": "optical oxide films and glasses", "design": {"base": "Ti", "second": "Si", "second_percent": 30, "third": "Nb", "third_percent": 11, "fourth": null, "fourth_percent": 0}, "nominal_atomic_percent": {"Nb": 3.6, "O": 67.27, "Si": 9.82, "Ti": 19.31}, "method": "One cell of this glass, which learned potentials quenched from the melt and DFT then relaxed. One cell's values scatter about the glass's. Springs kept the hot anions from pairing. So fast a quench leaves more disorder than a real glass has, and the composition may really crystallise or unmix. VASP then calculated the cells in r²SCAN+rVV10 at one k-point, without spin. A cell counts as relaxed if no force is over 0.15 eV/Å. A learned potential proposes how the ions follow a strain or a field, and directions in which it slides are pinned. That can leave one cell's modulus a fifth too high. The moduli are Voigt's averages, an upper bound. Neighbours are counted within 1.32 times the cation's usual distance to its three nearest anions, and their means are over the cations. The mean bond length averages each kind of bond's median. The formation energy is from the elements' crystals and molecules, whose runs had their own cutoff and k-meshes, with no correction. The electrons' responses are plain r²SCAN's. The spectrum is of independent electrons on a finer mesh, with the empty bands raised by HSE06's shift. Tauc's line is fitted where α is 30,000 to 200,000 per cm, and no gap is given where it ends well below the cells' lowest transitions. The index is at 633 nm, from ε∞ in a finite field, with that spectrum's dispersion.", "check_against_measurements": {"summary": "Against measurements on dense films and bulk glasses of oxides and oxynitrides, this method's mean error, and its root-mean-square error in a change, were: density 1% low and 5% (45 cases); Young's modulus 18% low and 21% (29 cases); index 1% high and 3% (34 cases); dielectric constant κ 3% low and 37% (76 cases); Tauc gap 13% low and 23% (31 cases, and 1 with no value). Over amorphous materials of all sorts, they were 1% high and 2% for 50 bond lengths, and 1% high and 13% for 53 coordination numbers. No formation energy or thermal conductivity was compared.", "properties": {"density": {"bar": "met", "least_change_taken_as_resolved": "12%"}, "Young's modulus": {"bar": "missed, with an error in a change of 21% (23% among films), against a bar of 11% and 64% for predicting no change", "least_change_taken_as_resolved": "26%"}, "refractive index": {"bar": "missed, with an error in a change of 4.1% among films, against a bar of 3.5% and 19% for predicting no change", "least_change_taken_as_resolved": "7%"}, "dielectric constant κ": {"bar": "missed, with an error in a change of 37% (45% among films), against a bar of 15% and 90% for predicting no change", "least_change_taken_as_resolved": "57%"}, "Tauc gap": {"bar": "missed, with an error in a change of 23%, against a bar of 9% and 39% for predicting no change", "least_change_taken_as_resolved": "26%"}, "mean bond length": {"bar": "missed, with an error in a change of 2.7% among films, against a bar of 2% and 22% for predicting no change", "least_change_taken_as_resolved": "4%"}, "mean coordination number": {"bar": "missed, with an error in a change of 13% (15% among films), against a bar of 10% and 69% for predicting no change", "least_change_taken_as_resolved": "17%"}}}, "atoms_in_the_cell": {"Nb": 4, "O": 70, "Si": 10, "Ti": 20}, "density_g_per_cm3": 3.394, "youngs_modulus_gpa": 87.503, "mean_coordination": 4.912, "mean_bond_length_angstrom": 1.836, "formation_energy_ev_per_atom": -3.114, "static_dielectric_constant": 15.597, "refractive_index": 2.048, "tauc_gap_ev": 4.217, "bulk_modulus_gpa": 71.068, "shear_modulus_gpa": 33.79, "electronic_dielectric_constant": 4.0, "hse06_gap_between_levels_at_gamma_ev": 4.208, "failures": [], "structure_from_the_learned_potential": {"cubic_cell_side_angstrom": 11.025, "positions_angstrom": {"Nb": [[8.796, 8.365, 6.697], [8.029, 9.714, 1.099], [8.785, 10.749, 3.828], [3.444, 8.101, 1.504]], "O": [[6.495, 10.181, 0.142], [6.708, 6.815, 3.4], [4.378, 3.674, 2.309], [9.479, 5.47, 2.044], [5.73, 2.676, 10.982], [3.88, 3.423, 6.435], [7.066, 4.331, 2.067], [7.811, 0.928, 7.449], [10.437, 0.623, 3.762], [7.487, 9.348, 3.104], [5.995, 2.978, 4.521], [3.118, 1.402, 0.933], [5.273, 0.059, 9.093], [9.002, 9.808, 5.536], [1.076, 6.758, 3.714], [2.431, 4.465, 4.188], [3.191, 5.32, 8.052], [7.409, 7.547, 5.69], [10.304, 7.71, 9.513], [5.621, 1.085, 6.262], [7.202, 3.735, 7.036], [2.839, 7.443, 10.912], [8.705, 7.936, 1.206], [9.248, 10.247, 10.764], [8.62, 6.243, 7.781], [9.082, 3.009, 3.085], [5.905, 9.24, 7.118], [0.892, 9.448, 10.341], [0.544, 2.149, 7.882], [2.917, 2.757, 8.764], [0.236, 2.668, 10.751], [10.398, 10.863, 8.121], [0.857, 0.474, 1.346], [1.722, 10.434, 4.374], [5.257, 10.074, 4.308], [10.332, 9.224, 2.872], [7.473, 0.865, 4.509], [8.539, 0.248, 1.962], [4.744, 5.104, 0.114], [7.76, 5.03, 4.768], [7.121, 4.884, 9.896], [10.481, 7.601, 6.607], [2.115, 6.59, 5.942], [4.723, 5.285, 4.425], [3.295, 6.126, 2.081], [3.844, 9.913, 0.07], [1.061, 2.079, 5.172], [1.95, 0.612, 9.663], [5.361, 8.45, 9.529], [9.328, 2.273, 5.94], [9.476, 7.001, 4.199], [10.33, 4.876, 9.625], [8.918, 3.465, 0.446], [0.144, 5.211, 6.928], [3.89, 7.872, 3.635], [2.365, 4.035, 0.68], [3.73, 1.61, 4.307], [9.219, 2.538, 9.054], [10.68, 4.578, 4.598], [5.311, 8.457, 1.655], [5.207, 3.937, 8.734], [3.651, 7.877, 7.593], [8.456, 9.131, 8.321], [0.383, 7.127, 0.989], [2.13, 9.377, 1.867], [5.904, 6.565, 7.76], [2.57, 0.645, 7.101], [0.684, 2.899, 2.626], [1.347, 6.931, 8.572], [5.663, 0.987, 2.406]], "Si": [[8.671, 4.056, 1.917], [3.777, 3.847, 7.979], [5.735, 4.136, 10.28], [9.929, 3.414, 10.223], [5.221, 8.013, 7.968], [5.215, 9.905, 10.216], [2.561, 6.682, 7.516], [7.926, 6.607, 4.473], [3.643, 4.769, 1.263], [1.965, 1.524, 8.323]], "Ti": [[10.059, 7.174, 2.194], [0.998, 7.638, 10.397], [4.758, 2.062, 1.364], [9.869, 1.559, 7.678], [2.271, 0.87, 5.306], [6.216, 11.011, 7.533], [0.109, 6.171, 5.287], [0.665, 10.389, 2.902], [7.443, 2.259, 6.079], [2.793, 6.281, 4.107], [5.704, 8.458, 3.423], [10.477, 6.094, 8.287], [5.491, 0.796, 4.253], [6.326, 4.604, 3.713], [1.383, 2.496, 1.08], [2.111, 10.765, 0.168], [10.072, 9.589, 9.361], [10.6, 2.851, 4.138], [7.122, 5.254, 8.092], [3.904, 3.571, 4.653]]}}, "structure_relaxed_by_dft": {"cubic_cell_side_angstrom": 11.013, "positions_angstrom": {"Nb": [[8.773, 8.332, 6.681], [8.028, 9.704, 1.099], [8.761, 10.74, 3.843], [3.441, 8.095, 1.5]], "O": [[6.487, 10.177, 0.151], [6.695, 6.789, 3.354], [4.374, 3.669, 2.311], [9.464, 5.459, 2.055], [5.739, 2.68, 10.985], [3.89, 3.431, 6.433], [7.052, 4.312, 2.051], [7.805, 0.94, 7.42], [10.424, 0.61, 3.757], [7.494, 9.334, 3.103], [5.971, 2.97, 4.51], [3.109, 1.387, 0.946], [5.253, 0.066, 9.08], [8.986, 9.797, 5.531], [1.073, 6.763, 3.711], [2.413, 4.457, 4.176], [3.201, 5.329, 8.06], [7.358, 7.551, 5.65], [10.293, 7.699, 9.507], [5.603, 1.098, 6.259], [7.197, 3.74, 7.023], [2.847, 7.43, 10.888], [8.705, 7.919, 1.198], [9.244, 10.232, 10.741], [8.611, 6.263, 7.737], [9.059, 3.001, 3.104], [5.928, 9.234, 7.117], [0.894, 9.432, 10.342], [0.548, 2.157, 7.874], [2.925, 2.763, 8.766], [0.246, 2.66, 10.711], [10.396, 10.852, 8.097], [0.851, 0.472, 1.35], [1.709, 10.4, 4.385], [5.261, 10.059, 4.337], [10.326, 9.193, 2.859], [7.449, 0.878, 4.503], [8.549, 0.242, 1.96], [4.747, 5.106, 0.117], [7.732, 5.018, 4.755], [7.139, 4.891, 9.887], [10.488, 7.609, 6.599], [2.129, 6.579, 5.938], [4.703, 5.29, 4.411], [3.289, 6.125, 2.076], [3.84, 9.894, 0.07], [1.063, 2.063, 5.168], [1.928, 0.62, 9.664], [5.37, 8.438, 9.529], [9.329, 2.266, 5.917], [9.453, 6.996, 4.21], [10.304, 4.871, 9.609], [8.924, 3.44, 0.456], [0.146, 5.211, 6.915], [3.885, 7.868, 3.637], [2.362, 4.025, 0.68], [3.708, 1.608, 4.306], [9.196, 2.534, 9.031], [10.674, 4.576, 4.582], [5.3, 8.473, 1.679], [5.221, 3.939, 8.733], [3.652, 7.896, 7.582], [8.457, 9.112, 8.299], [0.4, 7.122, 1.001], [2.131, 9.368, 1.876], [5.9, 6.559, 7.745], [2.582, 0.646, 7.108], [0.676, 2.882, 2.621], [1.341, 6.937, 8.551], [5.648, 0.972, 2.409]], "Si": [[8.663, 4.042, 1.92], [3.786, 3.856, 7.98], [5.751, 4.139, 10.279], [9.913, 3.401, 10.203], [5.226, 8.011, 7.963], [5.215, 9.9, 10.204], [2.57, 6.689, 7.515], [7.897, 6.598, 4.449], [3.639, 4.766, 1.26], [1.968, 1.533, 8.325]], "Ti": [[10.049, 7.168, 2.198], [1.003, 7.621, 10.394], [4.751, 2.055, 1.363], [9.866, 1.562, 7.656], [2.268, 0.841, 5.313], [6.208, 11.012, 7.523], [0.108, 6.172, 5.279], [0.657, 10.374, 2.904], [7.435, 2.264, 6.056], [2.791, 6.274, 4.108], [5.697, 8.445, 3.447], [10.464, 6.095, 8.279], [5.472, 0.797, 4.249], [6.305, 4.594, 3.69], [1.374, 2.486, 1.073], [2.109, 10.749, 0.174], [10.079, 9.581, 9.345], [10.59, 2.842, 4.145], [7.123, 5.254, 8.083], [3.884, 3.563, 4.65]]}}, "run_times": ["melt and quench on the learned potential PET-MAD-S 1.6 (with VASP's single points, to correct its pressure), 6 runs (97 to 104 atoms): 5,677 to 16,029 s each on 4 vCPUs (AMD EPYC, Intel Xeon).", "r²SCAN+rVV10 relaxation in VASP, 6 runs (97 to 104 atoms): 356 to 1,960 s each on 16 vCPUs (AMD EPYC, Intel Xeon).", "r²SCAN response to a field in VASP, 4 runs (97 to 104 atoms): 1,358 to 3,653 s each on 16 vCPUs (AMD EPYC, Intel Xeon).", "r²SCAN response to a field in VASP (again, by damped steps, as the Born charges had missed their sum rule), 2 runs (97 to 101 atoms): 3,703 to 4,615 s each on 16 vCPUs (AMD EPYC).", "r²SCAN+rVV10 force constants in VASP, 4 runs (97 to 104 atoms): 841 to 1,385 s each on 16 vCPUs (AMD EPYC, Intel Xeon).", "r²SCAN+rVV10 elastic constants in VASP, 6 runs (97 to 104 atoms): 1,296 to 2,736 s each on 16 vCPUs (AMD EPYC).", "HSE06 levels in VASP, 4 runs (97 to 104 atoms): 150 to 346 s each on 16 vCPUs (AMD EPYC, Intel Xeon).", "r²SCAN optical spectrum in VASP, 4 runs (97 to 104 atoms): 835 to 1,041 s each on 16 vCPUs (AMD EPYC)."]}